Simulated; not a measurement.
{"formula": "ZnGeN2", "space_group": "Pna2_1", "property": "point defect", "of": {"defect": "interstitial N"}, "method": {"name": "r²SCAN supercell at one k-point, searched from several starting structures in PBEsol, corrected for its size, and set against HSE06's band edges", "program": "VASP 6.6.1, with our DFT code for the band edges and the permittivity, and pydefect 0.10.1 for the correction", "known_error": "This sort of defect wasn't checked systematically, but donors' levels deeper than 0.1 eV were 0.4 eV from measured ones on average, and anion vacancies' 0.6 eV; formation energies were 0.5 eV off for Schottky and Frenkel pairs, nearly all in halides, and a like calculation of neutral oxygen vacancies was 0.8 eV off."}, "notes": ["Charges from +3 to −3 were calculated, in a supercell of 64 atoms whose images lie 9.9 Å apart. There, at one k-point, VASP relaxed 24 defect structures with PBEsol, and then, with r²SCAN, the best at each charge that the defect held. A relaxation stops, often at its first step in the second functional, once it is predicted to gain under 4 meV more in the first or 8 meV in the second, and that gain is counted. One that runs out of steps may have up to 50 meV left. The size correction (after Kumagai and Oba) uses a static permittivity of 9.6 to 10.5 by axis.", "The remaining notes are on the crystal's structure and ground state.", "The gap in r²SCAN is typically 20 to 30% too narrow, by our tests."], "caution": "Some of these results are doubtful; see the notes after them.", "structure": {"cell": {"a": 5.447, "b": 6.425, "c": 5.187}, "sites": [["Zn", "4a", 0.0837, 0.1245, 0], ["Ge", "4a", 0.0766, 0.6254, 0.0009], ["N", "4a", 0.0661, 0.61, 0.3596], ["N", "4a", 0.0979, 0.1403, 0.393]], "relaxed_in": "r²SCAN", "starting_structure": "a measured one from the Crystallography Open Database"}, "values": {"host_band_gap_eV": 3.25, "stable_charges": [2, 1, 0, -1], "transition_levels": [{"charges": "+2/+1", "above_valence_band_eV": 0.94, "below_conduction_band_eV": 2.31}, {"charges": "+1/0", "above_valence_band_eV": 1.64, "below_conduction_band_eV": 1.61}, {"charges": "0/-1", "above_valence_band_eV": 2.73, "below_conduction_band_eV": 0.52}], "formation_energy_with_fermi_level_at_valence_band_top_eV": {"+3": 3.09, "+2": 2.59, "+1": 3.53, "0": 5.17, "-1": 7.91}, "formation_energy_with_fermi_level_in_mid_gap_eV": 5.15, "growth_for_these_energies": {"chemical_potentials_from_elements_at_0_K_eV": {"N": -0.67}, "in_equilibrium_with": ["elemental Ge", "elemental Zn"]}, "unpaired_electrons": {"+2": 1, "+1": 0, "0": 1, "-1": 0}, "capture_of_a_carrier": {"charge_before": 0, "captures": "hole", "zero_phonon_line_eV": 1.64, "relaxation_energy_eV": 0.64, "mean_phonon_energy_meV": 101, "huang_rhys_factor": 6.3, "classical_barrier_to_nonradiative_capture_eV": 0.4, "emission_peak_if_radiative_eV": 1.0, "emission_width_at_300_K_eV": 0.61}}, "ground_state": {"method": "r²SCAN", "program": "our DFT code", "energy_above_hull_meV_per_atom": 0, "magnetic_order": "none"}, "notes_on_the_results": {"notes": ["Aligned by the mean electrostatic potential, HSE06's valence-band top lies 0.63 eV below r²SCAN's, and its conduction-band bottom 0.28 eV above r²SCAN's, whose gap is 2.34 eV with the supercell's settings. Unless it is said below, a deep level stays put while those edges move, so its depth changes by that edge's shift.", "At a charge of −1, it has 1 N at 1.43 Å. At a charge of 0, with one unpaired electron and 68% of the atoms' spin on two N, it has 1 N at 1.37 Å. At a charge of +1, it has 1 N at 1.26 Å. At a charge of +2, with one unpaired electron and 56% of the atoms' spin on one N, it has 1 N at 1.20 Å.", "At a charge of +3 it or the atoms near it can rearrange, but the best such structure that was found misses being stable by 0.50 eV where it comes nearest: it has 2 N at 1.32 to 1.39 Å, and one N atom has moved 0.8 Å towards it.", "By these energies the crystal can't form from N₂ at 1000 K and 1 bar (−1.03 eV for N), so the growth that needs the least of that gas is taken, whether or not it is the best.", "At a charge of 0 the defect can capture a hole from the valence-band top, which frees 1.64 eV. The atoms then move, by 1.5 amu^½ Å in mass-weighted distance, and give 0.64 eV to phonons, so the emission peaks at 1.00 eV. Of that relaxation, 0.17 eV is the correction for the cell's size, mostly for the ions' polarisation beyond it. The motion and its forces are only those within the cell. By the forces that set off that motion, the phonons' mean energy is 101 meV, and so the Huang–Rhys factor is 6.3. That makes the band 0.60 eV wide at half its height in the cold, and 0.61 eV at 300 K. The two states' parabolas cross 0.40 eV up, which is the classical barrier to capture without light. Any error in HSE06's gap passes into these energies. Stiff modes rule the phonons' mean energy, so the Huang–Rhys factor is a lower bound. In our tests in GaN, this method's emission peaks were 0.15 to 0.9 eV too low.", "With the Fermi level at the valence-band top, the formation energy is 12.96 eV at a charge of −2 and 16.63 eV at −3. By these runs those charges are never stable, and in a larger cell the defect may not keep them.", "The size correction reaches 2.0 eV, so the energy at a charge of +3 is less sure. Each charge's spin was chosen in PBEsol, at a k-point that splits degenerate levels, so a higher one may be the true one. Only a few of its possible places were calculated, so a lower one may have been missed. Only the nearest neighbours are listed, so longer bonds may be left out. HSE06 often makes so wide a gap too narrow, by a few tenths of an eV or, in the widest, by over 2 eV, so levels may lie further from one edge or both than is given, and one just inside the true gap may be missed. The edges' error also passes into the formation energies of charged states, and of those with a shallow or localised carrier."]}, "run_times": {"this_property": ["Our DFT code, r²SCAN single point (16 atoms, 54 k-points): 8 s on 4 vCPUs (AMD EPYC).", "Our DFT code, HSE06 single point (16 atoms, 54 k-points): 57 s on 16 vCPUs (Intel Xeon).", "Our DFT code, r²SCAN single point with band energies (16 atoms, 108 k-points, bands at 4 k-points): 30 s on 4 vCPUs (Intel Xeon).", "Our DFT code, r²SCAN DFPT Γ-point phonons, permittivity and Born charges with their ground state (16 atoms, 96 k-points, 800-point k-mesh for the field's response in a reduced basis): 14 min on 16 vCPUs (AMD EPYC).", "pydefect, finite-size charge corrections, 35 runs: 2 to 3 s each on 4 vCPUs (AMD EPYC), summing to 74 s.", "Its runs, timed or not, include those on the perfect crystal, and any on an element, but not those behind its hull of competing phases."]}}